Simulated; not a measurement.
{"formula": "Sc3PtC", "space_group": "Imma", "property": "electric field gradients and quadrupole couplings", "method": {"name": "r²SCAN", "program": "dft", "known_error": "These runs use's own PAW data, which differ from the ground state's."}, "notes": ["The gradients are for atoms at rest. Vzz is the tensor's principal value of largest size. A coupling is the size of eQVzz/h, for the isotope's tabulated quadrupole moment Q (Stone, IAEA, INDC(NDS)-0833, 2021). A site's number counts its element's sites in the structure's order.", "Spin–orbit coupling is left out, which can move the gradients at and beside Pt. In our tests it moved some heavy elements' by next to nothing, and Bi's in Bi₂Se₃ by over half.", "We haven't compared a gradient at Pt with measurement, so the known error doesn't cover it."], "caution": "Some of these results are doubtful; see the notes after them.", "values": {"sites": {"Sc1": {"Vzz_1e21_V_per_m2": -9.19, "asymmetry": 0.08, "isotope": "45Sc", "quadrupole_coupling_size_MHz": 48.9, "highest_NQR_line_MHz": 10.5}, "Sc2": {"Vzz_1e21_V_per_m2": -9.66, "asymmetry": 0.0, "isotope": "45Sc", "quadrupole_coupling_size_MHz": 51.4, "highest_NQR_line_MHz": 11.0}, "Pt": {"Vzz_1e21_V_per_m2": -18.8, "asymmetry": 0.61, "Vzz_axis": "along a"}, "C": {"Vzz_1e21_V_per_m2": 0.13, "asymmetry": 0.99}}}, "structure": {"cell": {"a": 6.318, "b": 8.79, "c": 6.269}, "sites": [["Sc", "4e", 0, 0.25, 0.0879], ["Sc", "8g", 0.25, 0.5471, 0.25], ["Pt", "4e", 0, 0.25, 0.5112], ["C", "4a", 0, 0, 0]], "relaxed_in": "r²SCAN", "starting_structure": "a guess, made by putting other elements into another crystal's structure, and relaxing or resizing it with learned potentials"}, "ground_state": {"method": "r²SCAN", "program": "dft", "energy_above_hull_meV_per_atom": 7, "magnetic_order": "none"}, "notes_on_the_results": {"notes": ["By Löwdin's projections in the DFT code, Pt's d orbitals hold 9.05 electrons, and dxy + dx²−y² − (dxz + dyz)/2 − dz² is +0.01, with z along the axis of Vzz. These counts move charge from anions to cations, so they compare only between sites with like neighbours, and to about 0.03 electron. A positive imbalance makes Vzz more positive, but uneven p orbitals, which aren't counted, often outweigh it.", "The gradient at Pt is what is left of large parts that cancel.", "At Sc1, Sc2 and C, a coarser mesh of k-points may change the gradient by up to a quarter, or by 0.04 × 10²¹ V/m² where it is small.", "Where the asymmetry is near 1, Vzz's sign and axis say little."]}, "run_times": {"this_property": ["r²SCAN single point with electric field gradients (10 atoms, 13×13×13 k-mesh): 60 s on 4 vCPUs (Intel Xeon).", "r²SCAN single point with electric field gradients on a coarser k-mesh as a check (10 atoms, 10×10×10 k-mesh): 43 s on 4 vCPUs (Intel Xeon).", "r²SCAN single point (10 atoms, 8×8×8 k-mesh): 33 s on 4 vCPUs (AMD EPYC).", "Together these used 9.1 vCPU-minutes."]}}